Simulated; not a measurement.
{"material": "amorphous SiO₂/largely crystalline HfO₂ with an oxide layer of 75% Sr and 25% Ge", "family": "dipole layers between amorphous silica and largely crystalline hafnia", "design": {"dopant": "Ge", "codopant": "Sr", "share": 75}, "added_cations_1e14_per_cm2": {"Ge": 1.81, "Sr": 5.44}, "method": "Learned potentials made this structure. NEP89 quenched the two films, and PET-MAD relaxed them, and then, with every mass set to 25 u, melted the middle of the stack at 5000 K, held it at 3200 K for 4.5 ps, cooled it to 1400 K in 9 ps and then to 100 K, and relaxed it. r²SCAN at 500 eV (PAW, Γ point, dipole correction) then relaxed it for up to 12 steps, towards 0.12 eV/Å. Atoms tagged 0 stayed where the potentials put them, and those tagged 2 moved as one body. The undoped stacks' and crystalline oxides' values were calculated beforehand in the DFT code, with the same PAW files. A threshold shift is the vacuum step of a blank, which is the same stack with a layer of HfO₂, less this stack's.", "check_against_measurements": "This method missed its check: for six elements, differences between mean shifts were 0.32 V off, where 0.25 was allowed and predicting no change gives 0.44. That supports a large change's direction, and not its size. The other quantities are unchecked. No measured shift was compared for Ge. Measured with Sr alone, in other stacks: the most negative of five caps of unknown dose (Kirsch et al., Applied Physics Letters, 2008), whose shifts were 0.25 to 0.6 V in size (Sivasubramani et al., VLSI Symposium 2007).", "limits": "There is no silicon channel, gate metal or fixed charge, and the layer was put at the interface by hand. The potentials have no explicit long-range electrostatics. PET-MAD's energies favour large dipoles more than r²SCAN's do, so it probably exaggerates differences between layers. The slab's free faces can set its gap. The melt's height is fixed by an assumed volume for each oxide, which the added thickness mostly repeats.", "note": "This is one small glass. Its step scatters from glass to glass by 0.6 to 1.2 V, depending on the layer, so only the mean of many is a prediction. A state's shares are as the DFT code divides it among the atoms, and another division would give other shares.", "zero_of_the_shifts": "The blank only adds HfO₂ to HfO₂, which should shift nothing, yet its vacuum step lies 0.26 ± 0.05 V from that of the stack with no layer, for an unknown cause. So the zero of these shifts is unsure by about that much, and those from the blank were mostly more negative than the measured ones.", "threshold_shift_of_all_cells_V": {"mean": -0.923, "standard_error": 0.083, "cells": 128, "mean_from_the_stack_with_no_layer": -0.659}, "r2SCAN": {"vacuum_step_hafnia_less_silica_eV": 0.247, "slab_gap_eV": 3.781, "highest_filled_state_shares": {"O": 0.94, "Si": 0.0, "Hf": 0.04, "Sr": 0.02, "Ge": 0.0}, "lowest_empty_state_shares": {"O": 0.67, "Si": 0.19, "Hf": 0.01, "Sr": 0.11, "Ge": 0.02}, "threshold_shift_V": -1.599, "largest_force_left_eV_per_angstrom": 0.072, "dopants": {"Ge": {"effective_coordination_number": 3.96, "oxygen_bond_angstrom": 1.755, "share_of_its_oxygens_on_Si": 0.12, "share_of_its_oxygens_on_Hf": 0.5}, "Sr": {"effective_coordination_number": 4.8, "oxygen_bond_angstrom": 2.485, "share_of_its_oxygens_on_Si": 0.52, "share_of_its_oxygens_on_Hf": 0.35}}, "Si_O_Si_bridges": 46, "oxygens_on_one_Si": 5, "O_O_bonds": 0}, "structure_from_the_learned_potentials": {"cell_angstrom": [10.5, 10.5, 29.0], "elements": "O O O O Si O O Si O Si O Si O O O O O Si Si O O Si Si Si O Si O O O Si O O O Si Si O O O Si O Si O O Si O Si O O Si O O O O O Si O O O O O O Si O Si Si O O O Si O O Si O O Hf O O O O O Hf O Hf Hf O O O Hf Hf O Hf Hf O O Hf Hf O O O O O O O O O Hf O O Hf Hf O O O O O O O Hf O O O Hf Hf Hf O Hf Hf O O O Hf O O O Hf O O O Hf O Hf O Hf O Sr O O Sr Sr O O Sr O Ge O Sr Ge O O O O Sr", "tags": "111010101100111010101010011111110101000001110000000000011001110011110001112212122212112122222111111122121221212212112121112111222212211221112122111111111111111111", "positions_angstrom": [[3.057, 5.126, 11.595], [7.889, 8.151, 9.883], [7.862, 10.201, 11.235], [5.884, 2.443, 5.547], [0.683, 1.782, 11.545], [0.564, 1.267, 5.462], [5.743, 3.485, 13.756], [8.22, 1.629, 8.347], [8.939, 5.897, 9.199], [4.079, 5.102, 10.334], [4.979, 0.571, 7.313], [3.121, 4.092, 7.73], [7.158, 2.096, 12.191], [0.81, 6.885, 9.587], [1.52, 2.989, 12.286], [8.508, 2.124, 5.308], [0.86, 9.421, 9.993], [9.2, 8.319, 5.924], [1.509, 8.241, 9.078], [8.0, 7.351, 5.318], [5.591, 1.104, 9.778], [5.835, 0.018, 8.566], [8.418, 8.582, 11.494], [1.862, 1.843, 8.824], [3.276, 1.653, 5.678], [4.452, 7.741, 9.112], [8.356, 1.991, 9.895], [3.16, 4.996, 9.04], [0.305, 4.871, 11.06], [1.533, 4.646, 12.138], [9.302, 6.934, 11.532], [1.446, 5.433, 13.502], [7.012, 6.582, 7.596], [10.083, 6.161, 10.34], [3.934, 6.487, 6.217], [3.04, 8.28, 9.634], [9.583, 1.3, 7.544], [5.411, 6.386, 5.523], [4.66, 1.943, 6.497], [0.157, 7.94, 5.275], [6.974, 6.236, 5.994], [1.425, 0.431, 12.077], [3.168, 1.965, 9.785], [8.251, 1.237, 11.34], [1.915, 0.639, 7.733], [9.534, 1.0, 5.941], [1.792, 3.168, 7.862], [2.84, 7.321, 5.358], [8.152, 7.243, 8.556], [7.395, 0.229, 8.159], [2.162, 9.77, 5.472], [4.149, 7.168, 7.659], [7.429, 4.682, 5.676], [3.195, 5.057, 6.442], [1.643, 8.293, 5.855], [4.525, 1.843, 12.065], [4.913, 6.52, 10.171], [9.048, 9.944, 5.673], [7.467, 2.858, 7.589], [7.494, 8.207, 12.829], [5.055, 3.785, 10.433], [5.816, 2.009, 13.152], [4.41, 3.12, 7.586], [1.981, 0.748, 6.087], [4.604, 2.162, 10.485], [0.679, 1.853, 9.922], [5.458, 9.005, 8.989], [9.655, 1.706, 12.053], [7.337, 3.072, 5.981], [9.196, 7.953, 7.527], [1.437, 8.235, 7.452], [0.913, 9.399, 11.655], [7.439, 0.651, 19.924], [0.497, 8.613, 19.911], [2.188, 0.506, 23.297], [0.435, 6.905, 23.721], [3.959, 0.652, 19.669], [2.191, 9.753, 21.713], [5.848, 0.866, 17.914], [5.688, 9.76, 21.709], [9.187, 0.507, 23.295], [5.688, 7.233, 21.91], [9.184, 9.991, 19.573], [5.688, 0.51, 23.293], [9.166, 3.39, 18.114], [2.174, 6.337, 18.171], [5.688, 1.983, 21.903], [7.463, 2.083, 18.499], [7.439, 8.347, 22.193], [7.438, 4.465, 23.666], [5.688, 5.76, 23.298], [0.439, 3.093, 22.195], [3.939, 4.464, 23.67], [0.399, 3.375, 20.106], [7.448, 7.395, 18.211], [0.394, 2.135, 18.529], [5.674, 8.661, 18.103], [3.998, 5.886, 19.838], [5.838, 3.426, 18.018], [3.873, 2.526, 16.211], [0.438, 4.463, 23.666], [9.188, 7.228, 21.9], [0.432, 0.653, 19.922], [7.441, 6.907, 23.72], [7.438, 8.595, 19.985], [7.439, 3.097, 22.192], [2.188, 7.226, 21.907], [9.135, 8.666, 18.063], [3.937, 8.345, 22.197], [9.149, 4.804, 19.554], [7.438, 9.715, 23.668], [0.436, 9.712, 23.664], [7.424, 3.372, 20.079], [2.188, 1.976, 21.905], [2.056, 0.995, 18.011], [7.184, 7.917, 15.859], [3.936, 6.906, 23.725], [5.699, 4.745, 19.561], [9.189, 1.979, 21.905], [1.772, 8.312, 12.413], [3.959, 3.382, 19.951], [2.175, 4.836, 19.602], [3.937, 3.096, 22.195], [4.01, 7.306, 18.38], [5.672, 6.112, 17.896], [2.219, 10.093, 19.584], [2.188, 5.756, 23.298], [5.687, 4.511, 21.711], [3.937, 1.656, 23.721], [3.939, 9.714, 23.67], [3.806, 2.199, 18.139], [7.437, 1.657, 23.718], [9.186, 9.756, 21.71], [3.922, 8.612, 20.047], [5.687, 10.041, 19.587], [9.189, 4.505, 21.709], [0.438, 1.654, 23.724], [9.164, 6.178, 17.915], [0.312, 7.326, 18.262], [0.36, 5.885, 19.789], [9.188, 5.759, 23.292], [7.419, 5.924, 19.713], [0.439, 8.342, 22.192], [2.19, 4.505, 21.714], [3.458, 7.073, 13.477], [9.869, 9.21, 12.132], [8.378, 5.874, 14.166], [5.221, 4.564, 15.857], [3.034, 1.432, 14.266], [2.477, 8.884, 17.947], [2.941, 9.739, 15.108], [5.572, 9.805, 15.937], [5.585, 0.804, 14.138], [2.387, 8.533, 16.196], [9.182, 0.937, 18.065], [10.356, 7.212, 13.923], [7.181, 7.136, 14.294], [3.744, 7.379, 16.151], [5.683, 6.344, 13.844], [2.049, 3.484, 18.136], [0.791, 7.816, 16.165], [7.241, 4.787, 12.366]]}, "structure_after_r2SCAN": {"cell_angstrom": [10.5, 10.5, 29.0], "elements": "O O O O Si O O Si O Si O Si O O O O O Si Si O O Si Si Si O Si O O O Si O O O Si Si O O O Si O Si O O Si O Si O O Si O O O O O Si O O O O O O Si O Si Si O O O Si O O Si O O Hf O O O O O Hf O Hf Hf O O O Hf Hf O Hf Hf O O Hf Hf O O O O O O O O O Hf O O Hf Hf O O O O O O O Hf O O O Hf Hf Hf O Hf Hf O O O Hf O O O Hf O O O Hf O Hf O Hf O Sr O O Sr Sr O O Sr O Ge O Sr Ge O O O O Sr", "tags": "111010101100111010101010011111110101000001110000000000011001110011110001112212122212112122222111111122121221212212112121112111222212211221112122111111111111111111", "positions_angstrom": [[3.034, 5.068, 11.566], [7.831, 8.141, 9.852], [7.824, 10.204, 11.138], [5.884, 2.443, 5.547], [0.65, 1.754, 11.513], [0.564, 1.267, 5.462], [5.769, 3.472, 13.702], [8.22, 1.629, 8.347], [8.952, 5.899, 9.172], [4.063, 5.108, 10.323], [4.979, 0.571, 7.313], [3.121, 4.092, 7.73], [7.115, 2.067, 12.134], [0.863, 6.819, 9.531], [1.481, 2.958, 12.254], [8.508, 2.124, 5.308], [0.737, 9.381, 9.926], [9.2, 8.319, 5.924], [1.487, 8.225, 9.068], [8.0, 7.351, 5.318], [5.585, 1.114, 9.764], [5.835, 0.018, 8.566], [8.39, 8.596, 11.437], [1.862, 1.843, 8.824], [3.276, 1.653, 5.678], [4.423, 7.765, 9.11], [8.348, 2.021, 9.883], [3.154, 5.005, 9.025], [0.281, 4.866, 11.054], [1.512, 4.617, 12.127], [9.346, 7.011, 11.44], [1.443, 5.409, 13.481], [7.012, 6.582, 7.596], [10.109, 6.161, 10.301], [3.934, 6.487, 6.217], [3.019, 8.346, 9.61], [9.583, 1.3, 7.544], [5.411, 6.386, 5.523], [4.66, 1.943, 6.497], [0.157, 7.94, 5.275], [6.974, 6.236, 5.994], [1.396, 0.388, 12.0], [3.163, 1.979, 9.77], [8.225, 1.227, 11.308], [1.915, 0.639, 7.733], [9.534, 1.0, 5.941], [1.792, 3.168, 7.862], [2.84, 7.321, 5.358], [8.152, 7.243, 8.556], [7.395, 0.229, 8.159], [2.162, 9.77, 5.472], [4.149, 7.168, 7.659], [7.429, 4.682, 5.676], [3.195, 5.057, 6.442], [1.643, 8.293, 5.855], [4.481, 1.89, 12.022], [4.858, 6.547, 10.176], [9.048, 9.944, 5.673], [7.467, 2.858, 7.589], [7.445, 8.204, 12.728], [5.068, 3.806, 10.382], [5.779, 2.003, 13.109], [4.41, 3.12, 7.586], [1.981, 0.748, 6.087], [4.602, 2.186, 10.451], [0.66, 1.844, 9.894], [5.444, 9.013, 8.979], [9.628, 1.678, 12.029], [7.337, 3.072, 5.981], [9.196, 7.953, 7.527], [1.437, 8.235, 7.452], [0.822, 9.374, 11.59], [7.28, 0.654, 19.603], [0.378, 8.624, 19.564], [2.032, 0.512, 22.98], [0.279, 6.911, 23.404], [3.801, 0.658, 19.364], [2.035, 9.759, 21.395], [5.682, 0.824, 17.595], [5.533, 9.766, 21.392], [9.031, 0.514, 22.978], [5.532, 7.239, 21.593], [9.024, 9.991, 19.258], [5.532, 0.516, 22.976], [8.998, 3.364, 17.781], [2.011, 6.378, 17.903], [5.532, 1.989, 21.586], [7.296, 2.061, 18.17], [7.283, 8.353, 21.876], [7.283, 4.471, 23.349], [5.532, 5.766, 22.981], [0.284, 3.099, 21.878], [3.783, 4.47, 23.352], [0.233, 3.375, 19.776], [7.293, 7.358, 17.942], [0.229, 2.122, 18.21], [5.535, 8.616, 17.838], [3.836, 5.87, 19.567], [5.651, 3.394, 17.721], [3.702, 2.528, 15.931], [0.282, 4.469, 23.349], [9.033, 7.234, 21.583], [0.272, 0.658, 19.604], [7.285, 6.913, 23.403], [7.289, 8.605, 19.686], [7.283, 3.103, 21.875], [2.032, 7.232, 21.59], [8.972, 8.635, 17.774], [3.781, 8.351, 21.88], [8.986, 4.767, 19.239], [7.282, 9.721, 23.351], [0.281, 9.718, 23.346], [7.268, 3.359, 19.749], [2.032, 1.982, 21.588], [1.887, 0.984, 17.68], [7.065, 7.81, 15.672], [3.78, 6.912, 23.408], [5.542, 4.72, 19.269], [9.033, 1.985, 21.588], [1.653, 8.213, 12.242], [3.794, 3.378, 19.642], [2.005, 4.838, 19.302], [3.782, 3.102, 21.877], [3.874, 7.286, 18.132], [5.511, 6.078, 17.625], [2.067, 10.098, 19.272], [2.032, 5.762, 22.981], [5.532, 4.517, 21.394], [3.782, 1.662, 23.404], [3.784, 9.72, 23.353], [3.65, 2.19, 17.864], [7.281, 1.663, 23.401], [9.03, 9.762, 21.393], [3.772, 8.616, 19.757], [5.53, 10.032, 19.288], [9.033, 4.511, 21.392], [0.282, 1.66, 23.407], [9.002, 6.134, 17.598], [0.118, 7.296, 17.987], [0.182, 5.878, 19.495], [9.032, 5.765, 22.975], [7.266, 5.907, 19.426], [0.283, 8.348, 21.875], [2.034, 4.511, 21.396], [3.426, 7.146, 13.317], [9.796, 9.276, 12.12], [8.317, 5.814, 13.966], [4.943, 4.616, 15.64], [2.924, 1.346, 14.102], [2.543, 8.958, 17.61], [2.894, 9.571, 14.736], [5.449, 9.696, 15.71], [5.533, 0.759, 14.021], [2.308, 8.478, 15.934], [9.02, 0.906, 17.738], [10.288, 7.144, 13.826], [7.106, 7.054, 14.108], [3.618, 7.265, 15.873], [5.625, 6.293, 13.576], [1.896, 3.49, 17.832], [0.668, 7.887, 15.958], [7.188, 4.703, 12.225]]}, "run_times": ["melt and quench of 2 cells with the learned potential PET-MAD, 64 runs (162 atoms): 2,434 to 6,188 s each on 4 vCPUs (AMD EPYC, Intel Xeon).", "r²SCAN relaxation, 128 runs (162 atoms): 106 to 1,242 s each on 16 vCPUs (AMD EPYC, Intel Xeon).", "HSE06 single point, 4 runs (162 atoms): 413 to 866 s each on 16 vCPUs (AMD EPYC, Intel Xeon)."]}